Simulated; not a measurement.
{"formula": "MnGa4", "space_group": "Im-3m", "property": "sound speeds, the Debye temperature, and rough estimates of the thermal conductivity", "method": {"name": "Christoffel's equation for sound, starting from the crystal as relaxed in BEEF-vdW", "program": "VASP 6.6.1", "run_in": "BEEF-vdW", "by_quantity": ["Debye temperature, longitudinal speed of sound, transverse speed of sound: BEEF-vdW, from the elastic constants"], "in_general": "The elastic constants, from strained cells in the ground state's own method, give the speeds and the Debye temperature. Cahill's model gives the conductivity of a glass, and Slack's formula a rough one for the crystal, with no scattering calculated and the anharmonicity guessed from Poisson's ratio. In our test on 51 measured crystals, with r²SCAN's elastic constants, Slack's was typically off by a factor of 2.6, either way. The ground state's own program gives the stresses. Our own scripts fit the elastic constants to them, and apply the published formulas."}, "values": {"longitudinal_sound_speed_of_a_polycrystal_in_km/s": 4.97, "shear_sound_speed_of_a_polycrystal_in_km/s": 3.05, "Debye_mean_of_the_sound_speeds_in_km/s": 3.36, "highest_sound_speed_in_any_direction_in_km/s": 5.06, "lowest_sound_speed_in_any_direction_in_km/s": 2.89, "acoustic_impedance_of_a_polycrystal_in_MRayl": 30.4, "Debye_temperature_from_the_elastic_constants_in_K": 381, "least_lattice_thermal_conductivity_at_300_K_by_Cahill's_model_in_W/(m_K)": 0.81, "lattice_thermal_conductivity_at_300_K_by_Slack's_formula_in_W/(m_K)": null}, "structure": {"cell": {"a": 5.658}, "sites": [["Mn", "2a", 0, 0, 0], ["Ga", "8c", 0.25, 0.25, 0.25]], "relaxed_in": "BEEF-vdW", "starting_structure": "a calculated one from the Materials Project"}, "notes_on_the_results": {"notes": ["Sound, from the elastic constants by VASP's BEEF-vdW: in a polycrystal 4.97 km/s lengthwise and 3.05 in shear, from a bulk modulus of 75.0 GPa, a shear modulus of 57.0 GPa and a density of 6.12 g/cm³. Its acoustic impedance is 30.4 MRayl.", "The three waves' speeds in km/s are 4.84, 3.16 and 3.16 along a. Over all directions they range from 2.89 to 5.06.", "Debye temperature: 381 K, from a mean speed of 3.36 km/s, which is over the single crystal's directions and weights the slowest waves most.", "Cahill's model gives 0.81 W/(m K) at 300 K for the conductivity that its lattice would have as a glass, which is roughly the least that it could have.", "In BEEF-vdW it is a metal, whose electrons carry and scatter heat, so Slack's estimate is left out."]}, "run_times": {"this_calculation": ["The learned potential PET-OMat, finite-difference Hessian to precondition DFT's relaxation, 3 runs (10 atoms): 1 to 2 s each on 4 vCPUs (Intel Xeon), summing to 5 s.", "VASP, BEEF-vdW relaxation in a fixed cell for the elastic constants, 3 runs (10 atoms, 10×10×10 k-mesh, spin-polarised, 1 step): 4.6 to 21 min each on 16 vCPUs, summing to 34 min.", "Together these used 9.1 vCPU-hours."]}}